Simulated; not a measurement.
{"formula": "CaRhAs2", "space_group": "Cmcm", "property": "orbital make-up of the electronic states", "method": {"name": "r²SCAN, with Löwdin's projections of the states", "program": "our DFT code", "known_error": "In our tests on 61 crystals, our DFT code and VASP agreed within 0.05 eV on a centre and 1 point on a share nine times in ten, but another choice of orbitals often changes a share by 10 to 60% of itself, and typically moves a centre by 0.1 eV, or by 0.3 for an early metal's d and 0.7 for a metal's p."}, "notes": ["Our DFT code projects the states on free atoms' orbitals, made orthogonal by Löwdin's method, and our own script averages over energy, so counts and shares are approximate.", "A shell's centre is the mean energy of the middle 80% of its filled states, over all its element's atoms, and its marks are the means around their 10% and 90% points. Its count includes its share of the bonds, so a formally empty shell has one too.", "Energies are from the Fermi level, and states are counted down to −12 eV, or −17 for As 4s and As 4p. A shell may have gaps between its marks, so its centre is a mean and needn't be a level. Weight in a distant band can pull a mark far out, and the centre too.", "Densities of states are of both spins, and are converged to about 5%, except beside narrow peaks and in dips. Those at the Fermi level are averaged over about 0.1 eV, so beside a steep edge they take in its tail.", "The rest of the states lies in shells that aren't named, such as most elements' outer s, or in no orbital, as between the atoms. Most metals' empty p shells aren't projected on, so their neighbours' counts and shares take in part of that weight.", "The empty d shell of Ca is projected on for the shares, and not for the counts.", "The d shell of Ca is wide enough to take in part of the neighbours' states, so its weight at the Fermi level can be too high."], "structure": {"cell": {"a": 4.199, "b": 16.488, "c": 4.625}, "sites": [["Ca", "4c", 0, 0.1051, 0.25], ["Rh", "4c", 0, 0.3173, 0.25], ["As", "4c", 0, 0.4633, 0.25], ["As", "4c", 0, 0.7394, 0.25]], "relaxed_in": "r²SCAN", "starting_structure": "a calculated one from the Alexandria database"}, "values": {"filled_shells": {"Rh 4d": {"electrons_per_atom": 8.4, "centre_eV": -2.95, "lower_mark_eV": -5.2, "upper_mark_eV": -1.0}, "As 4s": {"electrons_per_atom": 1.7, "centre_eV": -11.4, "lower_mark_eV": -13.0, "upper_mark_eV": -5.6}, "As 4p": {"electrons_per_atom": 3.8, "centre_eV": -3.64, "lower_mark_eV": -6.4, "upper_mark_eV": -0.9}}, "states_at_the_fermi_level_per_eV_per_atom": 0.35, "mean_states_per_eV_per_atom_in_ranges_from_the_fermi_level": {"−1.5 to 0 eV": 0.57, "−0.3 to 0 eV": 0.41, "0 to 0.3 eV": 0.39, "0 to 1.5 eV": 0.35}, "shares_at_the_fermi_level_percent": {"As 4p": 42, "Rh 4d": 34, "Ca 3d": 13, "As 4s": 6, "the rest": 5}, "states_at_the_fermi_level_per_eV_per_atom_of_its_element": {"Ca 3d": 0.18, "Rh 4d": 0.48, "As 4s": 0.04, "As 4p": 0.29}}, "ground_state": {"method": "r²SCAN", "program": "our DFT code", "energy_above_hull_meV_per_atom": 92, "magnetic_order": "none"}, "notes_on_the_results": {"notes": ["Within 1.5 eV of the Fermi level the density of states, per eV and atom and averaged over about 0.1 eV, is highest (0.76) at −1.30 eV. Within 1.5 eV of the Fermi level it is lowest (0.27) at +0.65 eV.", "The remaining notes are on the crystal's structure and ground state.", "Another structure of this formula, one from Alexandria in space group Pnma, lies 40 meV per atom below the crystal."]}, "run_times": {"this_property": ["Our DFT code, r²SCAN single point with density of states, 2 runs (8 atoms, 648 k-points, 3,584-point k-mesh for the density of states): 51 to 69 s each on 16 vCPUs (Intel Xeon).", "Of these, the runs added for the analysis of the shells (methods run: r²SCAN) used 18 vCPU-minutes.", "Of these, the runs added for the analysis of the Fermi level (methods run: r²SCAN) used 14 vCPU-minutes.", "A calculation may also rest on runs that weren't added for it."]}}